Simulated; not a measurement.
{"formula": "CuGePS", "space_group": "R3m", "property": "point defect", "of": {"defect": "S vacancy"}, "method": {"name": "r²SCAN supercell at one k-point, searched from several starting structures in PBEsol, corrected for its size, and set against HSE06's band edges", "program": "VASP 6.6.1, with our DFT code for the band edges and the permittivity, and pydefect 0.10.1 for the correction", "known_error": "Seven anion vacancies' levels were 0.6 eV from measured ones on average; formation energies were 0.5 eV off for Schottky and Frenkel pairs, nearly all in halides, and a like calculation of neutral oxygen vacancies was 0.8 eV off; those tests had no host whose gap r²SCAN closes."}, "notes": ["The remaining notes are on the crystal's structure and ground state.", "r²SCAN puts Cu's and Ag's filled d levels too high, so such a compound's gap is typically 0.6 to 1.1 eV too narrow, and can close."], "caution": "Some of these results are doubtful; see the notes after them.", "values": {"host_band_gap_eV": 0.64, "stable_charges": [0], "further_charges_may_be_stable": true, "transition_levels": [], "formation_energy_with_fermi_level_at_valence_band_top_eV": {"0": 0.76}, "formation_energy_with_fermi_level_in_mid_gap_eV": 0.76, "growth_for_these_energies": {"favours_the_defect": "most", "chemical_potentials_from_elements_at_0_K_eV": {"S": -0.86}, "in_equilibrium_with": ["elemental Ge", "solid CuGe₂P₃ from Alexandria", "solid Cu₂P from Alexandria"]}, "opposite_growth": {"chemical_potentials_from_elements_at_0_K_eV": {"S": -0.52}, "in_equilibrium_with": ["solid GeS₂ from the Materials Project", "solid Cu₅Ge₂S₇ (structure by analogy)", "solid Cu₂P₇ from the Materials Project"], "adds_to_formation_energy_eV": 0.34}}, "structure": {"cell": {"a": 3.747, "c": 18.463}, "sites": [["Cu", "3a", 0, 0, 0], ["Ge", "3a", 0, 0, 0.4928], ["P", "3a", 0, 0, 0.8798], ["S", "3a", 0, 0, 0.3731]], "relaxed_in": "r²SCAN", "starting_structure": "a calculated one, made by putting other elements into a structure from the Materials Project or the Crystallography Open Database and relaxing it with the learned potential PET-OMat"}, "ground_state": {"method": "r²SCAN", "program": "our DFT code", "energy_above_hull_meV_per_atom": 0, "magnetic_order": "none"}, "notes_on_the_results": {"notes": ["Charges from +2 to 0 were calculated, in a supercell of 48 atoms whose images lie 9.9 Å apart. There, at one mean-value k-point, away from Γ, VASP relaxed six defect structures with PBEsol, and then, with r²SCAN, the best at each charge that the defect held. A relaxation stops, often at its first step in the second functional, once it is predicted to gain under 4 meV more in the first or 8 meV in the second, and that gain is counted. One that runs out of steps may have up to 50 meV left. The size correction (after Kumagai and Oba) uses a static permittivity of 11.7 to 13.2 by axis, from our DFT code's perturbation theory with r²SCAN. That functional gives this crystal next to no gap, so the permittivity is a rough one, from a coarse k-mesh that avoids the points of high symmetry.", "Aligned by the mean electrostatic potential, HSE06's valence-band top lies 0.53 eV below r²SCAN's, and its conduction-band bottom 0.06 eV above r²SCAN's, whose gap is 0.06 eV with the supercell's settings. Unless it is said below, a deep level stays put while those edges move, so its depth changes by that edge's shift.", "The defect is neutral at every Fermi level, with no level in the gap.", "At a charge of 0, its nearest Ge (at first 2.21 Å away) moves about 0.5 Å inwards, and its 3 nearest Cu (at first 2.28 Å away) move about 0.3 Å outwards.", "No run was made at a negative charge, since the search stops where PBEsol shows no level of the defect's own for more electrons, so such a state isn't ruled out."]}, "run_times": {"this_property": ["Our DFT code, r²SCAN single point, 2 runs (4 atoms): 5 s (108 k-points) and 19 s (2,916 k-points) on 4 vCPUs (AMD EPYC).", "Our DFT code, HSE06 single point with band energies, 2 runs (4 atoms, 196 k-points): 21 s (bands at 1 k-point) and 25 s (bands at 3 k-points) on 16 vCPUs (AMD EPYC).", "Our DFT code, HSE06 single point (4 atoms, 196 k-points): 13 s on 16 vCPUs (AMD EPYC).", "Our DFT code, r²SCAN single point with band energies (4 atoms, 256 k-points, bands at 4 k-points): 6 s on 4 vCPUs (AMD EPYC).", "Our DFT code, r²SCAN DFPT permittivity and Born charges with their ground state (4 atoms, 108 k-points): 81 s on 4 vCPUs (AMD EPYC).", "Our DFT code, r²SCAN DFPT Γ-point phonons with their ground state (4 atoms, 108 k-points): 3.5 min on 4 vCPUs (AMD EPYC).", "pydefect, finite-size charge corrections, 3 runs: 2 to 3 s each on 4 vCPUs (AMD EPYC), summing to 8 s.", "Its runs, timed or not, include those on the perfect crystal, and any on an element, but not those behind its hull of competing phases."]}}